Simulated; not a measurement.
{"series": "on β-Si₃N₄(0001) with 6.0 NH₂ and 6.0 NH per nm²: ZrL₄ binds at N–H and loses L as HL", "what_changes": "the ligand L", "about": "These values are gathered from the members' own records, and the series may have further members that aren't given here. A pair of members is compared in the methods that have both. The methods disagree on it if two put it in opposite orders, each by more than any stated margin, and it's otherwise too close to tell if one is within that margin. Signs are counted likewise. A percentage is null where the mean size is within the margin. Agreement between methods doesn't show that they're right.", "quantities": [{"quantity": "the barrier from the lowest earlier minimum on the surface to the saddle, in eV", "methods_and_checks": [{"for": ["I"], "about": "Plane-wave PAW DFT on slabs in VASP 6.6.1, with no zero-point terms. A learned potential proposed the structures, r²SCAN+rVV10 converged them, and any other method is a single point on those. This sort of step missed our check against measurements. Against 4 measured apparent activation energies, of silanes with silica's OH and of water with Al–CH₃, with zero-point terms added, r²SCAN+rVV10 was off by 0.27 eV on average (31% of their mean size), and too low in 2. On the same structures the error was 0.26 eV (30%) in HSE06-D3(BJ), 0.28 eV (33%) in rev-vdW-DF2, 0.48 eV (56%) in RPBE. Of 5 differences over 0.3 eV between those cases, r²SCAN+rVV10 had the right sign in 3, and was off by 0.45 eV (55%) on average. One reference was measured in supercritical CO₂, and one is our slope through two measured rates. No barrier of a metal precursor, or on a nitride, was checked. As a rough test of energies, one molecule's ligand exchanges in r²SCAN+rVV10 released this share of a whole cycle's measured heat, which includes the film's condensation: 72% for Al₂O₃. These checks, and any counts of repeated searches, are from calculations in our DFT code, another code. On our DFT code's structures for 81 cases, VASP's barriers and energies differed from that code's by a mean 0.016 eV in r²SCAN+rVV10 (1.4% of their mean size), by 0.009 eV or less in HSE06-D3(BJ) and RPBE (under 1%), and by 0.031 eV in rev-vdW-DF2 (3%). In the 38 quickest of 64 cases that were repeated whole, r²SCAN+rVV10's values differed by a median 0.013 eV (1%). But three of those searches ended with another path or site, and had values up to fourfold, or 1.5 eV, apart. RPBE has no dispersion term, so can put a state that dispersion binds, as it does a large adsorbed molecule, far too high. The methods' agreement is therefore also counted without it."}, {"for": ["OMe (monomer)"], "about": "Plane-wave PAW DFT on slabs in VASP 6.6.1, with no zero-point terms. A learned potential proposed the structures, r²SCAN+rVV10 converged them, and any other method is a single point on those. This sort of step missed our check against measurements. Against 4 measured apparent activation energies, of silanes with silica's OH and of water with Al–CH₃, with zero-point terms added, r²SCAN+rVV10 was off by 0.27 eV on average (31% of their mean size), and too low in 2. On the same structures the error was 0.26 eV (30%) in HSE06-D3(BJ), 0.28 eV (33%) in rev-vdW-DF2, 0.48 eV (56%) in RPBE. Of 5 differences over 0.3 eV between those cases, r²SCAN+rVV10 had the right sign in 3, and was off by 0.45 eV (55%) on average. One reference was measured in supercritical CO₂, and one is our slope through two measured rates. No barrier of a metal precursor, or on a nitride, was checked. As a rough test of energies, one molecule's ligand exchanges in r²SCAN+rVV10 released this share of a whole cycle's measured heat, which includes the film's condensation: 72% for Al₂O₃. These checks, and any counts of repeated searches, are from calculations in our DFT code, another code. On our DFT code's structures for 81 cases, VASP's barriers and energies differed from that code's by a mean 0.016 eV in r²SCAN+rVV10 (1.4% of their mean size), by 0.009 eV or less in HSE06-D3(BJ) and RPBE (under 1%), and by 0.031 eV in rev-vdW-DF2 (3%). In the 38 quickest of 64 cases that were repeated whole, r²SCAN+rVV10's values differed by a median 0.013 eV (1%). But three of those searches ended with another path or site, and had values up to fourfold, or 1.5 eV, apart. RPBE has no dispersion term, so can put a state that dispersion binds, as it does a large adsorbed molecule, far too high. The methods' agreement is therefore also counted without it. A value “on a cluster” is a hybrid's on the slab, corrected to the named method on a cluster that is cut from it, and so isn't independent of that hybrid's."}], "members": [{"member": "I", "note": "Its own record lists a doubt. Its largest rise ends at a product far above its lowest.", "r²SCAN+rVV10": 0.76, "HSE06-D3(BJ)": 0.8, "rev-vdW-DF2": 0.74, "RPBE": 0.94}, {"member": "OMe (monomer)", "note": "Its own record lists a doubt. Its largest rise ends at a product far above its lowest.", "r²SCAN+rVV10": 0.73, "HSE06-D3(BJ)": 0.77, "rev-vdW-DF2": 0.72, "RPBE": 1.06, "ωB97M-V on a cluster": 0.85}], "agreement": {"margin": 0.03, "all methods but RPBE and ωB97M-V on a cluster": {"on_each_member's_sign": {"agree": 2, "disagree": 0}, "on_each_pair's_order": {"agree": 0, "disagree": 0, "too_close_to_tell": 1}}, "all methods": {"on_each_member's_sign": {"agree": 2, "disagree": 0}, "on_each_pair's_order": {"agree": 0, "disagree": 0, "too_close_to_tell": 1}}, "HSE06-D3(BJ) against r²SCAN+rVV10": {"on_each_member's_sign": {"agree": 2, "disagree": 0}, "on_each_pair's_order": {"agree": 0, "disagree": 0, "too_close_to_tell": 1}, "mean_difference": 0.04, "mean_absolute_difference_as_percent_of_the_mean_size": 5.4, "mean_absolute_difference_in_changes_between_members_as_percent_of_their_mean_size": 0.0}, "rev-vdW-DF2 against r²SCAN+rVV10": {"on_each_member's_sign": {"agree": 2, "disagree": 0}, "on_each_pair's_order": {"agree": 0, "disagree": 0, "too_close_to_tell": 1}, "mean_difference": -0.015, "mean_absolute_difference_as_percent_of_the_mean_size": 2.0, "mean_absolute_difference_in_changes_between_members_as_percent_of_their_mean_size": 33.3}, "RPBE against r²SCAN+rVV10": {"on_each_member's_sign": {"agree": 2, "disagree": 0}, "on_each_pair's_order": {"agree": 0, "disagree": 0, "too_close_to_tell": 1}, "mean_difference": 0.255, "mean_absolute_difference_as_percent_of_the_mean_size": 34.2, "mean_absolute_difference_in_changes_between_members_as_percent_of_their_mean_size": 500.0}}}, {"quantity": "the largest rise on the whole way from the reactants to the products, any desorption included, in eV", "methods_and_checks": [{"for": ["I"], "about": "Plane-wave PAW DFT on slabs in VASP 6.6.1, with no zero-point terms. A learned potential proposed the structures, r²SCAN+rVV10 converged them, and any other method is a single point on those. This sort of step missed our check against measurements. Against 4 measured apparent activation energies, of silanes with silica's OH and of water with Al–CH₃, with zero-point terms added, r²SCAN+rVV10 was off by 0.27 eV on average (31% of their mean size), and too low in 2. On the same structures the error was 0.26 eV (30%) in HSE06-D3(BJ), 0.28 eV (33%) in rev-vdW-DF2, 0.48 eV (56%) in RPBE. Of 5 differences over 0.3 eV between those cases, r²SCAN+rVV10 had the right sign in 3, and was off by 0.45 eV (55%) on average. One reference was measured in supercritical CO₂, and one is our slope through two measured rates. No barrier of a metal precursor, or on a nitride, was checked. As a rough test of energies, one molecule's ligand exchanges in r²SCAN+rVV10 released this share of a whole cycle's measured heat, which includes the film's condensation: 72% for Al₂O₃. These checks, and any counts of repeated searches, are from calculations in our DFT code, another code. On our DFT code's structures for 81 cases, VASP's barriers and energies differed from that code's by a mean 0.016 eV in r²SCAN+rVV10 (1.4% of their mean size), by 0.009 eV or less in HSE06-D3(BJ) and RPBE (under 1%), and by 0.031 eV in rev-vdW-DF2 (3%). In the 38 quickest of 64 cases that were repeated whole, r²SCAN+rVV10's values differed by a median 0.013 eV (1%). But three of those searches ended with another path or site, and had values up to fourfold, or 1.5 eV, apart. RPBE has no dispersion term, so can put a state that dispersion binds, as it does a large adsorbed molecule, far too high. The methods' agreement is therefore also counted without it."}, {"for": ["OMe (monomer)"], "about": "Plane-wave PAW DFT on slabs in VASP 6.6.1, with no zero-point terms. A learned potential proposed the structures, r²SCAN+rVV10 converged them, and any other method is a single point on those. This sort of step missed our check against measurements. Against 4 measured apparent activation energies, of silanes with silica's OH and of water with Al–CH₃, with zero-point terms added, r²SCAN+rVV10 was off by 0.27 eV on average (31% of their mean size), and too low in 2. On the same structures the error was 0.26 eV (30%) in HSE06-D3(BJ), 0.28 eV (33%) in rev-vdW-DF2, 0.48 eV (56%) in RPBE. Of 5 differences over 0.3 eV between those cases, r²SCAN+rVV10 had the right sign in 3, and was off by 0.45 eV (55%) on average. One reference was measured in supercritical CO₂, and one is our slope through two measured rates. No barrier of a metal precursor, or on a nitride, was checked. As a rough test of energies, one molecule's ligand exchanges in r²SCAN+rVV10 released this share of a whole cycle's measured heat, which includes the film's condensation: 72% for Al₂O₃. These checks, and any counts of repeated searches, are from calculations in our DFT code, another code. On our DFT code's structures for 81 cases, VASP's barriers and energies differed from that code's by a mean 0.016 eV in r²SCAN+rVV10 (1.4% of their mean size), by 0.009 eV or less in HSE06-D3(BJ) and RPBE (under 1%), and by 0.031 eV in rev-vdW-DF2 (3%). In the 38 quickest of 64 cases that were repeated whole, r²SCAN+rVV10's values differed by a median 0.013 eV (1%). But three of those searches ended with another path or site, and had values up to fourfold, or 1.5 eV, apart. RPBE has no dispersion term, so can put a state that dispersion binds, as it does a large adsorbed molecule, far too high. The methods' agreement is therefore also counted without it. A value “on a cluster” is a hybrid's on the slab, corrected to the named method on a cluster that is cut from it, and so isn't independent of that hybrid's."}], "members": [{"member": "I", "note": "Its own record lists a doubt. Its largest rise ends at a product far above its lowest.", "r²SCAN+rVV10": 1.06, "HSE06-D3(BJ)": 1.19, "rev-vdW-DF2": 1.06, "RPBE": 1.32}, {"member": "OMe (monomer)", "note": "Its own record lists a doubt. Its largest rise ends at a product far above its lowest.", "r²SCAN+rVV10": 1.42, "HSE06-D3(BJ)": 1.29, "rev-vdW-DF2": 1.3, "RPBE": 1.22, "ωB97M-V on a cluster": 1.35}], "agreement": {"margin": 0.03, "all methods but RPBE and ωB97M-V on a cluster": {"on_each_member's_sign": {"agree": 2, "disagree": 0}, "on_each_pair's_order": {"agree": 1, "disagree": 0}}, "all methods": {"on_each_member's_sign": {"agree": 2, "disagree": 0}, "on_each_pair's_order": {"agree": 0, "disagree": 1}}, "HSE06-D3(BJ) against r²SCAN+rVV10": {"on_each_member's_sign": {"agree": 2, "disagree": 0}, "on_each_pair's_order": {"agree": 1, "disagree": 0}, "mean_difference": 0.0, "mean_absolute_difference_as_percent_of_the_mean_size": 10.5, "mean_absolute_difference_in_changes_between_members_as_percent_of_their_mean_size": 72.2}, "rev-vdW-DF2 against r²SCAN+rVV10": {"on_each_member's_sign": {"agree": 2, "disagree": 0}, "on_each_pair's_order": {"agree": 1, "disagree": 0}, "mean_difference": -0.06, "mean_absolute_difference_as_percent_of_the_mean_size": 4.8, "mean_absolute_difference_in_changes_between_members_as_percent_of_their_mean_size": 33.3}, "RPBE against r²SCAN+rVV10": {"on_each_member's_sign": {"agree": 2, "disagree": 0}, "on_each_pair's_order": {"agree": 0, "disagree": 1}, "mean_difference": 0.03, "mean_absolute_difference_as_percent_of_the_mean_size": 18.5, "mean_absolute_difference_in_changes_between_members_as_percent_of_their_mean_size": 127.8}}}, {"quantity": "the saddle's energy from the gas, in eV", "methods_and_checks": [{"for": ["I"], "about": "Plane-wave PAW DFT on slabs in VASP 6.6.1, with no zero-point terms. A learned potential proposed the structures, r²SCAN+rVV10 converged them, and any other method is a single point on those. This sort of step missed our check against measurements. Against 4 measured apparent activation energies, of silanes with silica's OH and of water with Al–CH₃, with zero-point terms added, r²SCAN+rVV10 was off by 0.27 eV on average (31% of their mean size), and too low in 2. On the same structures the error was 0.26 eV (30%) in HSE06-D3(BJ), 0.28 eV (33%) in rev-vdW-DF2, 0.48 eV (56%) in RPBE. Of 5 differences over 0.3 eV between those cases, r²SCAN+rVV10 had the right sign in 3, and was off by 0.45 eV (55%) on average. One reference was measured in supercritical CO₂, and one is our slope through two measured rates. No barrier of a metal precursor, or on a nitride, was checked. As a rough test of energies, one molecule's ligand exchanges in r²SCAN+rVV10 released this share of a whole cycle's measured heat, which includes the film's condensation: 72% for Al₂O₃. These checks, and any counts of repeated searches, are from calculations in our DFT code, another code. On our DFT code's structures for 81 cases, VASP's barriers and energies differed from that code's by a mean 0.016 eV in r²SCAN+rVV10 (1.4% of their mean size), by 0.009 eV or less in HSE06-D3(BJ) and RPBE (under 1%), and by 0.031 eV in rev-vdW-DF2 (3%). In the 38 quickest of 64 cases that were repeated whole, r²SCAN+rVV10's values differed by a median 0.013 eV (1%). But three of those searches ended with another path or site, and had values up to fourfold, or 1.5 eV, apart. RPBE has no dispersion term, so can put a state that dispersion binds, as it does a large adsorbed molecule, far too high. The methods' agreement is therefore also counted without it."}, {"for": ["OMe (monomer)"], "about": "Plane-wave PAW DFT on slabs in VASP 6.6.1, with no zero-point terms. A learned potential proposed the structures, r²SCAN+rVV10 converged them, and any other method is a single point on those. This sort of step missed our check against measurements. Against 4 measured apparent activation energies, of silanes with silica's OH and of water with Al–CH₃, with zero-point terms added, r²SCAN+rVV10 was off by 0.27 eV on average (31% of their mean size), and too low in 2. On the same structures the error was 0.26 eV (30%) in HSE06-D3(BJ), 0.28 eV (33%) in rev-vdW-DF2, 0.48 eV (56%) in RPBE. Of 5 differences over 0.3 eV between those cases, r²SCAN+rVV10 had the right sign in 3, and was off by 0.45 eV (55%) on average. One reference was measured in supercritical CO₂, and one is our slope through two measured rates. No barrier of a metal precursor, or on a nitride, was checked. As a rough test of energies, one molecule's ligand exchanges in r²SCAN+rVV10 released this share of a whole cycle's measured heat, which includes the film's condensation: 72% for Al₂O₃. These checks, and any counts of repeated searches, are from calculations in our DFT code, another code. On our DFT code's structures for 81 cases, VASP's barriers and energies differed from that code's by a mean 0.016 eV in r²SCAN+rVV10 (1.4% of their mean size), by 0.009 eV or less in HSE06-D3(BJ) and RPBE (under 1%), and by 0.031 eV in rev-vdW-DF2 (3%). In the 38 quickest of 64 cases that were repeated whole, r²SCAN+rVV10's values differed by a median 0.013 eV (1%). But three of those searches ended with another path or site, and had values up to fourfold, or 1.5 eV, apart. RPBE has no dispersion term, so can put a state that dispersion binds, as it does a large adsorbed molecule, far too high. The methods' agreement is therefore also counted without it. A value “on a cluster” is a hybrid's on the slab, corrected to the named method on a cluster that is cut from it, and so isn't independent of that hybrid's."}], "members": [{"member": "I", "note": "Its own record lists a doubt. Its largest rise ends at a product far above its lowest.", "r²SCAN+rVV10": -0.52, "HSE06-D3(BJ)": -1.01, "rev-vdW-DF2": -0.41, "RPBE": 1.32}, {"member": "OMe (monomer)", "note": "Its own record lists a doubt. Its largest rise ends at a product far above its lowest.", "r²SCAN+rVV10": -0.46, "HSE06-D3(BJ)": -0.44, "rev-vdW-DF2": -0.27, "RPBE": 1.22, "ωB97M-V on a cluster": -0.38}], "agreement": {"margin": 0.03, "all methods but RPBE and ωB97M-V on a cluster": {"on_each_member's_sign": {"agree": 2, "disagree": 0}, "on_each_pair's_order": {"agree": 1, "disagree": 0}}, "all methods": {"on_each_member's_sign": {"agree": 0, "disagree": 2}, "on_each_pair's_order": {"agree": 0, "disagree": 1}}, "HSE06-D3(BJ) against r²SCAN+rVV10": {"on_each_member's_sign": {"agree": 2, "disagree": 0}, "on_each_pair's_order": {"agree": 1, "disagree": 0}, "mean_difference": -0.235, "mean_absolute_difference_as_percent_of_the_mean_size": 52.0, "mean_absolute_difference_in_changes_between_members_as_percent_of_their_mean_size": 850.0}, "rev-vdW-DF2 against r²SCAN+rVV10": {"on_each_member's_sign": {"agree": 2, "disagree": 0}, "on_each_pair's_order": {"agree": 1, "disagree": 0}, "mean_difference": 0.15, "mean_absolute_difference_as_percent_of_the_mean_size": 30.6, "mean_absolute_difference_in_changes_between_members_as_percent_of_their_mean_size": 133.3}, "RPBE against r²SCAN+rVV10": {"on_each_member's_sign": {"agree": 0, "disagree": 2}, "on_each_pair's_order": {"agree": 0, "disagree": 1}, "mean_difference": 1.76, "mean_absolute_difference_as_percent_of_the_mean_size": 359.2, "mean_absolute_difference_in_changes_between_members_as_percent_of_their_mean_size": 266.7}}}, {"quantity": "the adsorption energy, in eV", "methods_and_checks": [{"for": ["I"], "about": "Plane-wave PAW DFT on slabs in VASP 6.6.1, with no zero-point terms. A learned potential proposed the structures, r²SCAN+rVV10 converged them, and any other method is a single point on those. This sort of step missed our check against measurements. Against 4 measured apparent activation energies, of silanes with silica's OH and of water with Al–CH₃, with zero-point terms added, r²SCAN+rVV10 was off by 0.27 eV on average (31% of their mean size), and too low in 2. On the same structures the error was 0.26 eV (30%) in HSE06-D3(BJ), 0.28 eV (33%) in rev-vdW-DF2, 0.48 eV (56%) in RPBE. Of 5 differences over 0.3 eV between those cases, r²SCAN+rVV10 had the right sign in 3, and was off by 0.45 eV (55%) on average. One reference was measured in supercritical CO₂, and one is our slope through two measured rates. No barrier of a metal precursor, or on a nitride, was checked. As a rough test of energies, one molecule's ligand exchanges in r²SCAN+rVV10 released this share of a whole cycle's measured heat, which includes the film's condensation: 72% for Al₂O₃. These checks, and any counts of repeated searches, are from calculations in our DFT code, another code. On our DFT code's structures for 81 cases, VASP's barriers and energies differed from that code's by a mean 0.016 eV in r²SCAN+rVV10 (1.4% of their mean size), by 0.009 eV or less in HSE06-D3(BJ) and RPBE (under 1%), and by 0.031 eV in rev-vdW-DF2 (3%). In the 38 quickest of 64 cases that were repeated whole, r²SCAN+rVV10's values differed by a median 0.013 eV (1%). But three of those searches ended with another path or site, and had values up to fourfold, or 1.5 eV, apart. RPBE has no dispersion term, so can put a state that dispersion binds, as it does a large adsorbed molecule, far too high. The methods' agreement is therefore also counted without it."}, {"for": ["OMe (monomer)"], "about": "Plane-wave PAW DFT on slabs in VASP 6.6.1, with no zero-point terms. A learned potential proposed the structures, r²SCAN+rVV10 converged them, and any other method is a single point on those. This sort of step missed our check against measurements. Against 4 measured apparent activation energies, of silanes with silica's OH and of water with Al–CH₃, with zero-point terms added, r²SCAN+rVV10 was off by 0.27 eV on average (31% of their mean size), and too low in 2. On the same structures the error was 0.26 eV (30%) in HSE06-D3(BJ), 0.28 eV (33%) in rev-vdW-DF2, 0.48 eV (56%) in RPBE. Of 5 differences over 0.3 eV between those cases, r²SCAN+rVV10 had the right sign in 3, and was off by 0.45 eV (55%) on average. One reference was measured in supercritical CO₂, and one is our slope through two measured rates. No barrier of a metal precursor, or on a nitride, was checked. As a rough test of energies, one molecule's ligand exchanges in r²SCAN+rVV10 released this share of a whole cycle's measured heat, which includes the film's condensation: 72% for Al₂O₃. These checks, and any counts of repeated searches, are from calculations in our DFT code, another code. On our DFT code's structures for 81 cases, VASP's barriers and energies differed from that code's by a mean 0.016 eV in r²SCAN+rVV10 (1.4% of their mean size), by 0.009 eV or less in HSE06-D3(BJ) and RPBE (under 1%), and by 0.031 eV in rev-vdW-DF2 (3%). In the 38 quickest of 64 cases that were repeated whole, r²SCAN+rVV10's values differed by a median 0.013 eV (1%). But three of those searches ended with another path or site, and had values up to fourfold, or 1.5 eV, apart. RPBE has no dispersion term, so can put a state that dispersion binds, as it does a large adsorbed molecule, far too high. The methods' agreement is therefore also counted without it. A value “on a cluster” is a hybrid's on the slab, corrected to the named method on a cluster that is cut from it, and so isn't independent of that hybrid's."}], "members": [{"member": "I", "note": "Its own record lists a doubt. In its adsorbed state a bond of the surface's own has already changed. Its largest rise ends at a product far above its lowest.", "r²SCAN+rVV10": -1.23, "HSE06-D3(BJ)": -1.74, "rev-vdW-DF2": -1.08, "RPBE": 0.38}, {"member": "OMe (monomer)", "note": "Its own record lists a doubt. Its largest rise ends at a product far above its lowest.", "r²SCAN+rVV10": -1.19, "HSE06-D3(BJ)": -1.2, "rev-vdW-DF2": -0.99, "RPBE": 0.16, "ωB97M-V on a cluster": -1.23}], "agreement": {"margin": 0.03, "all methods but RPBE and ωB97M-V on a cluster": {"on_each_member's_sign": {"agree": 2, "disagree": 0}, "on_each_pair's_order": {"agree": 1, "disagree": 0}}, "all methods": {"on_each_member's_sign": {"agree": 0, "disagree": 2}, "on_each_pair's_order": {"agree": 0, "disagree": 1}}, "HSE06-D3(BJ) against r²SCAN+rVV10": {"on_each_member's_sign": {"agree": 2, "disagree": 0}, "on_each_pair's_order": {"agree": 1, "disagree": 0}, "mean_difference": -0.26, "mean_absolute_difference_as_percent_of_the_mean_size": 21.5, "mean_absolute_difference_in_changes_between_members_as_percent_of_their_mean_size": 1250.0}, "rev-vdW-DF2 against r²SCAN+rVV10": {"on_each_member's_sign": {"agree": 2, "disagree": 0}, "on_each_pair's_order": {"agree": 1, "disagree": 0}, "mean_difference": 0.175, "mean_absolute_difference_as_percent_of_the_mean_size": 14.5, "mean_absolute_difference_in_changes_between_members_as_percent_of_their_mean_size": 125.0}, "RPBE against r²SCAN+rVV10": {"on_each_member's_sign": {"agree": 0, "disagree": 2}, "on_each_pair's_order": {"agree": 0, "disagree": 1}, "mean_difference": 1.48, "mean_absolute_difference_as_percent_of_the_mean_size": 122.3, "mean_absolute_difference_in_changes_between_members_as_percent_of_their_mean_size": 650.0}}}, {"quantity": "the reaction energy, in eV", "methods_and_checks": [{"for": ["I"], "about": "Plane-wave PAW DFT on slabs in VASP 6.6.1, with no zero-point terms. A learned potential proposed the structures, r²SCAN+rVV10 converged them, and any other method is a single point on those. This sort of step missed our check against measurements. Against 4 measured apparent activation energies, of silanes with silica's OH and of water with Al–CH₃, with zero-point terms added, r²SCAN+rVV10 was off by 0.27 eV on average (31% of their mean size), and too low in 2. On the same structures the error was 0.26 eV (30%) in HSE06-D3(BJ), 0.28 eV (33%) in rev-vdW-DF2, 0.48 eV (56%) in RPBE. Of 5 differences over 0.3 eV between those cases, r²SCAN+rVV10 had the right sign in 3, and was off by 0.45 eV (55%) on average. One reference was measured in supercritical CO₂, and one is our slope through two measured rates. No barrier of a metal precursor, or on a nitride, was checked. As a rough test of energies, one molecule's ligand exchanges in r²SCAN+rVV10 released this share of a whole cycle's measured heat, which includes the film's condensation: 72% for Al₂O₃. These checks, and any counts of repeated searches, are from calculations in our DFT code, another code. On our DFT code's structures for 81 cases, VASP's barriers and energies differed from that code's by a mean 0.016 eV in r²SCAN+rVV10 (1.4% of their mean size), by 0.009 eV or less in HSE06-D3(BJ) and RPBE (under 1%), and by 0.031 eV in rev-vdW-DF2 (3%). In the 38 quickest of 64 cases that were repeated whole, r²SCAN+rVV10's values differed by a median 0.013 eV (1%). But three of those searches ended with another path or site, and had values up to fourfold, or 1.5 eV, apart. RPBE has no dispersion term, so can put a state that dispersion binds, as it does a large adsorbed molecule, far too high. The methods' agreement is therefore also counted without it."}, {"for": ["OMe (monomer)"], "about": "Plane-wave PAW DFT on slabs in VASP 6.6.1, with no zero-point terms. A learned potential proposed the structures, r²SCAN+rVV10 converged them, and any other method is a single point on those. This sort of step missed our check against measurements. Against 4 measured apparent activation energies, of silanes with silica's OH and of water with Al–CH₃, with zero-point terms added, r²SCAN+rVV10 was off by 0.27 eV on average (31% of their mean size), and too low in 2. On the same structures the error was 0.26 eV (30%) in HSE06-D3(BJ), 0.28 eV (33%) in rev-vdW-DF2, 0.48 eV (56%) in RPBE. Of 5 differences over 0.3 eV between those cases, r²SCAN+rVV10 had the right sign in 3, and was off by 0.45 eV (55%) on average. One reference was measured in supercritical CO₂, and one is our slope through two measured rates. No barrier of a metal precursor, or on a nitride, was checked. As a rough test of energies, one molecule's ligand exchanges in r²SCAN+rVV10 released this share of a whole cycle's measured heat, which includes the film's condensation: 72% for Al₂O₃. These checks, and any counts of repeated searches, are from calculations in our DFT code, another code. On our DFT code's structures for 81 cases, VASP's barriers and energies differed from that code's by a mean 0.016 eV in r²SCAN+rVV10 (1.4% of their mean size), by 0.009 eV or less in HSE06-D3(BJ) and RPBE (under 1%), and by 0.031 eV in rev-vdW-DF2 (3%). In the 38 quickest of 64 cases that were repeated whole, r²SCAN+rVV10's values differed by a median 0.013 eV (1%). But three of those searches ended with another path or site, and had values up to fourfold, or 1.5 eV, apart. RPBE has no dispersion term, so can put a state that dispersion binds, as it does a large adsorbed molecule, far too high. The methods' agreement is therefore also counted without it. A value “on a cluster” is a hybrid's on the slab, corrected to the named method on a cluster that is cut from it, and so isn't independent of that hybrid's."}], "members": [{"member": "I", "note": "Its own record lists a doubt. Its largest rise ends at a product far above its lowest.", "r²SCAN+rVV10": -0.97, "HSE06-D3(BJ)": -1.52, "rev-vdW-DF2": -0.88, "RPBE": 0.53}, {"member": "OMe (monomer)", "note": "Its own record lists a doubt. In RPBE another of its products lies lower. Its largest rise ends at a product far above its lowest.", "r²SCAN+rVV10": -0.45, "HSE06-D3(BJ)": -0.5, "rev-vdW-DF2": -0.2, "RPBE": 1.15}], "agreement": {"margin": 0.03, "all methods but RPBE": {"on_each_member's_sign": {"agree": 2, "disagree": 0}, "on_each_pair's_order": {"agree": 1, "disagree": 0}}, "all methods": {"on_each_member's_sign": {"agree": 0, "disagree": 2}, "on_each_pair's_order": {"agree": 1, "disagree": 0}}, "HSE06-D3(BJ) against r²SCAN+rVV10": {"on_each_member's_sign": {"agree": 2, "disagree": 0}, "on_each_pair's_order": {"agree": 1, "disagree": 0}, "mean_difference": -0.3, "mean_absolute_difference_as_percent_of_the_mean_size": 42.3, "mean_absolute_difference_in_changes_between_members_as_percent_of_their_mean_size": 96.2}, "rev-vdW-DF2 against r²SCAN+rVV10": {"on_each_member's_sign": {"agree": 2, "disagree": 0}, "on_each_pair's_order": {"agree": 1, "disagree": 0}, "mean_difference": 0.17, "mean_absolute_difference_as_percent_of_the_mean_size": 23.9, "mean_absolute_difference_in_changes_between_members_as_percent_of_their_mean_size": 30.8}, "RPBE against r²SCAN+rVV10": {"on_each_member's_sign": {"agree": 0, "disagree": 2}, "on_each_pair's_order": {"agree": 1, "disagree": 0}, "mean_difference": 1.55, "mean_absolute_difference_as_percent_of_the_mean_size": 218.3, "mean_absolute_difference_in_changes_between_members_as_percent_of_their_mean_size": 19.2}}}]}